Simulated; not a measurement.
{"formula": "Cs3K2HgF9", "space_group": "P-3m1", "property": "refractive index and optical absorption", "method": {"name": "r²SCAN by independent particles, moved to HSE06's gap, without excitons, local fields, phonons or spin–orbit coupling", "program": "dft", "known_error": "We have no test on magnets, and in our tests on 54 other crystals with direct gaps over 1.2 eV, it missed the refractive index measured below the gap by 3% on average."}, "notes": ["The onsets share the error of HSE06's gap. We have no test on such magnets, and in our tests on 44 magnetic insulators of 3d metals HSE06 missed the measured gap by 0.7 eV on average.", "Coordinates of k are in the reciprocal axes of the conventional cell.", "The remaining notes are on the crystal's structure and ground state.", "r²SCAN can choose the wrong magnetic order, or give one to a crystal that really has none."], "caution": "Some of these results are doubtful; see the notes after them.", "values": {"refractive_index_at_long_wavelengths": 2.17, "electronic_permittivity": 4.7, "refractive_index_at_589_nm": 1.15, "refractive_index_at_589_nm_by_polarisation": {"across c": 1.17, "along c": 1.13}, "birefringence_at_long_wavelengths": 0.043, "birefringence_at_589_nm": 0.032, "abbe_number": null, "onset_of_direct_absorption_at_1_per_μm_eV": 1.13, "onset_above_band_gap_eV": 0.03, "onset_of_direct_absorption_at_10_per_μm_eV": 1.15, "direct_absorption_at_589_nm_per_μm": 0, "efficiency_of_an_ideal_solar_cell_0.5_μm_thick_by_direct_absorption_percent": 18.0}, "structure": {"cell": {"a": 6.743, "c": 8.212}, "sites": [["Cs", "1a", 0, 0, 0], ["Cs", "2d", "1/3", "2/3", 0.2692], ["K", "2d", "1/3", "2/3", 0.8133], ["Hg", "1b", 0, 0, 0.5], ["F", "3e", 0.5, 0, 0], ["F", "6i", 0.1449, 0.8551, 0.6485]], "relaxed_in": "r²SCAN", "starting_structure": "a calculated one from the Alexandria database"}, "ground_state": {"method": "r²SCAN", "program": "dft", "energy_above_hull_meV_per_atom": 18, "magnetic_order": "ferromagnetic"}, "notes_on_the_results": {"notes": ["Every transition is moved up by 0.87 eV, which makes the least direct gap 1.13 eV, as in HSE06. The band gap in HSE06 is 1.11 eV, and without phonons nothing is absorbed between the two.", "The transition across r²SCAN's least direct gap, at a point near k = (0, 0.32, 0.33), is weak: its Kane energy 2|p|²/m is 0.01 eV, as a mean over polarisations (0.02 across c and 0.00 along c). No transition at that point up to 3.0 eV higher has a mean Kane energy of 1 eV. But absorption is strong just above that gap, so the transition across the least direct gap doesn't describe the edge.", "Up to 8 eV, the mean ε₂, smoothed by 0.1 eV, has peaks of 11 at 1.3 eV, 3.2 at 3.5 eV, 6.6 at 4.4 eV and 0.13 at 6.6 eV.", "The mean index rises by 0.7167 from 656 to 486 nm, for an Abbe number of 0.2, which doesn't count, since the crystal absorbs at or near those wavelengths.", "Sunlight (AM1.5G) offers 44.1 mA/cm² above the band gap of 1.11 eV, of which a film 500 nm thick on a mirror, with no reflection at its front, absorbs 24.4. With only the radiative loss of a perfect absorber with that gap, a film's efficiency would be 18.0%. That is as uncertain as the absorption near the edge.", "The shift exceeds the gap that it corrects, so the strength of the absorption near the edge is uncertain. Where that absorption is strong, the index is uncertain too, even at long wavelengths. In a magnet one shift for all transitions is crude, and those within an ion's own shell, which colour many such crystals, are missing. If p, d or f levels of Hg form a band edge, spin–orbit coupling mixes them, which can brighten a weak or forbidden transition, though not one that parity forbids.", "The remaining notes are on the crystal's structure and ground state.", "In r²SCAN, a gap as narrow as this crystal's is often half the real one, or less."]}, "run_times": {"this_property": ["HSE06 single point with band energies (15 atoms, 18 k-points, bands at 2 k-points, spin-polarised): 25 s on 16 vCPUs (AMD EPYC).", "r²SCAN single point with independent-particle optics (15 atoms, 144 k-points, 127 bands, k·p interpolation between the k-points, spin-polarised): 15 s on 16 vCPUs (AMD EPYC).", "r²SCAN single point with independent-particle optics (15 atoms, 144 k-points, 1 k-point for the optics, 19 empty bands, spin-polarised): 21 s on 16 vCPUs (AMD EPYC).", "Together these used 16 vCPU-minutes."]}}